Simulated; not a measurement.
{"formula": "BiAsO4", "space_group": "Cmcm", "property": "effective masses", "method": {"name": "r²SCAN without spin–orbit coupling or phonons, as the bare bands' conductivity masses, averaged over each edge's carriers at 300 K", "program": "The DFT code and BoltzTraP2 26.3.1", "known_error": "Without spin–orbit coupling, masses in compounds of Tl, Pb, Bi, Po or At can be far off, and in our tests on two lead chalcogenides were about four times the measured ones or more."}, "notes": ["A carrier's mass is the harmonic mean over directions.", "The distance to the next band is the least at one k-point, among the states within 0.1 eV of the edge.", "Spin–orbit coupling on its heavy atoms can change the masses markedly.", "Coordinates of k are in the reciprocal axes of the conventional cell.", "The remaining notes are on the crystal's structure and ground state.", "With spin–orbit coupling a gap in r²SCAN is usually too narrow, so it needn't be nearer the real one than the gap without."], "structure": {"cell": {"a": 7.18, "b": 6.684, "c": 7.36}, "sites": [["Bi", "4c", 0, 0.115, 0.25], ["As", "4c", 0, 0.6516, 0.25], ["O", "8f", 0, 0.1791, 0.5762], ["O", "8g", 0.1874, 0.502, 0.25]], "relaxed_in": "r²SCAN", "starting_structure": "a calculated one from the Alexandria database"}, "values": {"electron_mass_mₑ": 0.79, "electron_masses_by_direction_mₑ": {"along b": 0.54, "along a": 0.62, "along c": 3.2}, "electron_density_of_states_mass_mₑ": 1.5, "effective_density_of_conduction_states_at_300_K_per_cm3": 4.8e+19, "conduction_bottom_at": "zone-boundary point k = (0.5, 0.5, 0)", "distance_to_the_next_conduction_band_eV": 0.22, "hole_mass_mₑ": 0.92, "hole_masses_by_direction_mₑ": {"along a": 0.65, "along c": 0.68, "along b": 4.0}, "hole_density_of_states_mass_mₑ": 4.1, "effective_density_of_valence_states_at_300_K_per_cm3": 2.1e+20, "valence_top_at": "near k = (0.7, 0, 0.34)", "distance_to_the_next_valence_band_eV": 0.0}, "ground_state": {"method": "r²SCAN", "program": "dft", "energy_above_hull_meV_per_atom": 12, "magnetic_order": "none"}, "notes_on_the_results": {"notes": ["The interpolation failed our checks on a uniform k-mesh of 300 points, so these masses are from one of 810, with any finer points near the band edges.", "The remaining notes are on the crystal's structure and ground state.", "The crystal lies 12 meV per atom above another structure of this formula, a measured one (COD 9011234) in space group P2_1/c.", "Without spin–orbit coupling, a wide gap in r²SCAN of an oxide of Bi is typically within about 10% of the measured edge of absorption."]}, "run_times": {"this_property": ["r²SCAN single point with band energies, 3 runs (12 atoms, 75 k-points): from 9 s (bands at 1 k-point) to 19 s (bands at 62 k-points) on 4 vCPUs (Intel Xeon), summing to 39 s.", "r²SCAN single point with band energies, 11 runs (12 atoms, 75 k-points): from 9 s (bands at 255 k-points) to 29 s (bands at 695 k-points) on 16 vCPUs (Intel Xeon), summing to 3.2 min.", "BoltzTraP2, band interpolation and Boltzmann transport (12 atoms, 4 bands, 818 irreducible k-points): 32 s on 4 vCPUs (AMD EPYC).", "BoltzTraP2, band interpolation and Boltzmann transport (12 atoms, 4 bands, 2,277 irreducible k-points): 2.5 min on 32 vCPUs (Intel Xeon).", "Together these used 2.3 vCPU-hours."]}}